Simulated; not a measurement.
{"formula": "Cu2MoSe4", "space_group": "I-42m", "property": "piezoelectric response", "method": {"name": "r²SCAN+rVV10, from the Berry phases and stresses of strained cells, the Born charges and the vibrations at Γ, at 0 K, with the response to a field in r²SCAN", "program": "dft", "known_error": "In our tests of r²SCAN on three crystals like wurtzite, d₃₃ was 2 to 20% from the measured one, and a soft crystal's coefficients, or those whose electrons' and atoms' parts largely cancel, can be much further off."}, "notes": ["The coefficients are the independent ones of one domain, in Voigt's notation, with x along a and y in the plane of a and b. e is for a held strain, and d for a free crystal. Both change sign in the inverted crystal.", "The remaining notes are on the crystal's structure and ground state.", "r²SCAN+rVV10 puts Cu's and Ag's filled d levels too high, so such a compound's gap is typically 0.6 to 1.1 eV too narrow, and can close."], "caution": "Some of these results are doubtful; see the notes after them.", "structure": {"cell": {"a": 5.502, "c": 10.731}, "sites": [["Cu", "4c", 0, 0.5, 0], ["Mo", "2a", 0, 0, 0], ["Se", "8i", 0.2442, 0.2442, 0.1309]], "relaxed_in": "r²SCAN+rVV10", "starting_structure": "a calculated one, made by putting other elements into a structure from the Materials Project or the Crystallography Open Database and relaxing it with the learned potential PET-OMat"}, "values": {"largest_longitudinal_e_C_per_m2": 0.04, "largest_longitudinal_d_pC_per_N": 1.9, "largest_shear_d_pC_per_N": 5.8, "size_of_hydrostatic_d_pC_per_N": 0.0, "largest_longitudinal_g_mV_m_per_N": 25.2, "largest_thickness_coupling_k2_percent": 0.0, "largest_shear_thickness_coupling_k2_percent": 0.5, "largest_clamped_film_e31f_C_per_m2": 0.08, "largest_harvesting_figure_GPa": 0.08, "e_C_per_m2": {"e14": -0.07, "e36": 0.04}, "d_pC_per_N": {"d14": -5.8, "d36": 1.7}, "elastic_constants_GPa": {"C11": 100, "C12": 15.1, "C13": 12.6, "C33": 30.6, "C44": 12.3, "C66": 23.3}}, "ground_state": {"method": "r²SCAN+rVV10", "program": "dft", "energy_above_hull_meV_per_atom": 37, "magnetic_order": "none"}, "notes_on_the_results": {"notes": ["The longitudinal e is largest in size along (x, y, z) = (0.58, 0.58, 0.58), at −0.04 C/m². Of that, −0.33 comes from the electrons with the atoms held, and +0.29 from the atoms' shifts, to which the vibration at 337 cm⁻¹ (58% Mo and 36% Se, by kinetic energy) gives +0.18.", "A plate's most nearly longitudinal thickness vibration has a coupling k² of under 0.1%, however the plate is cut. A shear thickness vibration's k² is up to 0.5%, with the normal along the lattice's [110]. Its motion is along (x, y, z) = (0.00, 0.00, 1.00), with an e of 0.07 C/m² in size and a stiffness at zero field of 12.3 GPa. The static permittivity along that normal is 9.4.", "In a film that its substrate holds in the plane, the transverse coefficient e₃₁,f, which is the charge on its faces for a stretch in the plane, is up to 0.08 C/m² in size, with the film's normal along (x, y, z) = (0.24, 0.82, 0.52). With that normal, e₃₁,f is +0.08 C/m² for a stretch along (x, y, z) = (0.69, 0.23, −0.69), against −0.04 for one across that. Of the +0.08, +0.41 comes from the electrons with the atoms held, and −0.33 from the atoms' shifts, to which the vibration at 337 cm⁻¹ (58% Mo and 36% Se, by kinetic energy) gives −0.27. The harvesting figure e₃₁,f²/ε is up to 0.08 GPa, with the normal along (x, y, z) = (0.27, 0.73, 0.63), where the film's relative permittivity is 8.5.", "In size, the largest longitudinal d is 1.9 pC/N, along (x, y, z) = (0.58, 0.58, 0.58). The largest voltage coefficient g of a plate with electrodes on its faces, which is d over the free crystal's permittivity, both along its normal, is 25.2 mV m/N, along (x, y, z) = (0.56, 0.56, 0.62). The largest shear coefficient of any cut is 5.8 pC/N in size, with the field along a, and the shear in the plane normal to the field. The crystal isn't polar, so an equal pressure on all sides gives no polarisation.", "No total e here reaches 0.1 C/m², and two programs' values can differ by 0.02 C/m², so e and the figures that follow from it are rough."]}, "run_times": {"this_property": ["r²SCAN+rVV10 finite-difference Γ-point phonons with their ground state (7 atoms, 147 k-points): 94 s on 16 vCPUs (Intel Xeon).", "r²SCAN DFPT permittivity and Born charges with their ground state (7 atoms, 147 k-points, further k-points of its own for the field's response): 13 s on 16 vCPUs (AMD EPYC).", "r²SCAN+rVV10 single point with Berry-phase polarisation, 5 runs (7 atoms, 6×6×6 k-mesh): 21 to 43 s each on 4 vCPUs (Intel Xeon), summing to 2.7 min.", "Together these used 39 vCPU-minutes."]}}